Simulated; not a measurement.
{"material": "amorphous Sb₂₇Si₁₂Se₆₁", "family": "selector and phase-change alloys", "design": {"base": "Se", "second": "Sb", "second_percent": 27, "third": "Si", "third_percent": 12, "fourth": null, "fourth_percent": 0}, "nominal_atomic_percent": {"Sb": 27.0, "Se": 61.0, "Si": 12.0}, "method": "One cell of this glass, which learned potentials quenched from the melt and DFT then relaxed. One cell's values scatter about the glass's. The melts were cooled under a load, which was chosen to bring six trial glasses near their measured densities. So fast a quench leaves more disorder than a real glass has, and the composition may really crystallise or unmix. VASP then calculated the cells in r²SCAN+rVV10 at one k-point, without spin. A cell counts as relaxed if no force is over 0.15 eV/Å. A learned potential proposes how the ions follow a strain or a field, and directions in which it slides are pinned. That can leave one cell's modulus a fifth too high. The moduli are Voigt's averages, an upper bound. Neighbours are counted within 0.4 Å of the sum of their covalent radii but not across four-membered rings, and their means are over the atoms. The mean bond length averages each kind of bond's median. The formation energy is from the elements' crystals and molecules, whose runs had their own cutoff and k-meshes, with no correction. The electrons' responses are plain r²SCAN's. The spectrum is of independent electrons on a finer mesh, with the empty bands raised by HSE06's shift. Tauc's line is fitted where α is 100,000 to 400,000 per cm. The index is at 1550 nm, from that spectrum alone. The index leaves out the defects' absorption, below the Tauc gap or under 0.25 eV in r²SCAN. A nearly gapless cell's index can be a fifth from the others'.", "check_against_measurements": {"summary": "Against measurements on chalcogenide films and glasses, this method's mean error, and its root-mean-square error in a change, were: density 3% low and 4% (32 cases, and 1 with no value); Young's modulus 14% low and 20% (32 cases); index 7% high and 11% (18 cases); dielectric constant κ 4% high and 24% (8 cases, and 2 with no value); Tauc gap 22% low and 29% (27 cases). Over amorphous materials of all sorts, they were 1% high and 2% for 50 bond lengths, and 1% high and 13% for 53 coordination numbers. Between like materials the Tauc gap did no better than predicting no change. There were too few cases to judge dielectric constant κ. No formation energy or thermal conductivity was compared.", "properties": {"density": {"bar": "met", "least_change_taken_as_resolved": "10%"}, "Young's modulus": {"bar": "missed, with an error in a change of 20%, against a bar of 13% and 44% for predicting no change", "least_change_taken_as_resolved": "22%"}, "refractive index": {"bar": "missed, with an error in a change of 11%, against a bar of 3.5% and 22% for predicting no change", "least_change_taken_as_resolved": "13%"}, "mean bond length": {"bar": "missed, with an error in a change of 2.7% among films, against a bar of 2% and 22% for predicting no change", "least_change_taken_as_resolved": "4%"}, "mean coordination number": {"bar": "missed, with an error in a change of 13% (15% among films), against a bar of 10% and 69% for predicting no change", "least_change_taken_as_resolved": "17%"}}, "failed": {"Tauc gap, between like materials": "an error in a change of 29%, against a bar of 9% and 24% for predicting no change"}}, "atoms_in_the_cell": {"Sb": 28, "Se": 62, "Si": 12}, "density_g_per_cm3": 4.583, "youngs_modulus_gpa": 16.217, "mean_coordination": 2.627, "mean_bond_length_angstrom": 2.516, "formation_energy_ev_per_atom": -0.26, "static_dielectric_constant": 21.076, "refractive_index": 2.841, "tauc_gap_ev": 1.584, "bulk_modulus_gpa": 12.867, "shear_modulus_gpa": 6.286, "electronic_dielectric_constant": 7.94, "hse06_gap_between_levels_at_gamma_ev": 1.012, "failures": [], "structure_from_the_learned_potential": {"cubic_cell_side_angstrom": 14.547, "positions_angstrom": {"Sb": [[10.023, 11.428, 14.068], [2.063, 10.139, 13.225], [7.374, 10.564, 13.324], [6.502, 13.966, 10.629], [12.544, 10.526, 11.43], [13.715, 6.845, 6.085], [10.828, 2.751, 1.241], [6.874, 7.116, 9.796], [0.544, 1.285, 10.116], [6.716, 2.616, 0.869], [9.71, 5.053, 8.112], [11.109, 6.851, 11.194], [3.577, 1.891, 13.314], [1.909, 4.405, 4.816], [5.825, 13.05, 2.17], [11.407, 1.948, 4.311], [8.046, 7.342, 1.005], [12.643, 0.079, 7.635], [4.264, 5.594, 2.104], [2.46, 12.577, 4.876], [2.796, 10.138, 3.26], [6.844, 13.007, 6.643], [9.295, 11.439, 9.48], [10.666, 11.83, 5.541], [9.53, 1.106, 12.538], [7.196, 8.944, 4.155], [13.042, 2.878, 13.928], [11.746, 9.287, 2.619]], "Se": [[3.31, 12.231, 14.371], [0.066, 11.713, 5.507], [4.402, 9.055, 12.918], [11.898, 12.086, 7.843], [14.094, 12.333, 13.955], [8.768, 3.318, 13.955], [10.795, 5.422, 2.146], [11.043, 0.276, 14.382], [2.568, 6.775, 0.565], [12.642, 0.509, 10.853], [3.217, 11.429, 7.147], [5.526, 8.447, 6.075], [8.801, 5.487, 10.65], [1.244, 0.896, 13.823], [11.45, 3.772, 12.047], [14.093, 6.624, 3.492], [13.464, 2.957, 3.036], [10.177, 2.451, 8.899], [6.476, 2.132, 10.238], [1.422, 7.54, 11.338], [7.434, 14.078, 13.069], [8.604, 13.94, 9.004], [8.874, 7.839, 7.742], [12.0, 4.805, 5.756], [1.302, 2.039, 5.77], [7.76, 3.097, 3.224], [5.767, 11.716, 4.35], [3.001, 3.381, 8.997], [5.96, 5.027, 0.214], [11.644, 9.424, 13.604], [11.178, 9.057, 9.789], [4.386, 3.789, 5.51], [7.024, 10.815, 10.78], [9.23, 9.72, 1.779], [0.465, 9.812, 2.012], [8.156, 0.559, 5.751], [8.239, 14.072, 2.155], [10.695, 12.429, 11.574], [8.413, 10.933, 6.598], [2.174, 3.922, 12.474], [3.903, 8.695, 9.181], [8.015, 6.37, 4.5], [5.799, 8.36, 1.912], [5.016, 0.664, 3.416], [13.888, 3.328, 9.045], [4.282, 0.5, 7.561], [4.981, 5.794, 11.311], [14.033, 5.242, 0.086], [2.043, 8.547, 5.175], [1.295, 5.684, 6.997], [7.931, 8.024, 13.07], [12.039, 5.882, 8.975], [0.579, 14.097, 8.151], [0.751, 13.634, 2.38], [11.286, 9.31, 5.179], [6.3, 5.364, 7.934], [1.817, 11.313, 10.902], [12.776, 14.447, 4.95], [3.5, 0.283, 11.163], [2.728, 3.344, 1.546], [0.181, 9.299, 8.299], [11.963, 11.912, 2.419]], "Si": [[7.282, 0.93, 3.688], [1.397, 10.226, 6.585], [1.693, 4.734, 0.043], [12.505, 5.014, 3.508], [1.426, 13.4, 0.177], [12.044, 2.596, 10.128], [7.167, 6.933, 6.515], [4.394, 1.657, 9.559], [1.819, 9.292, 9.873], [3.762, 7.644, 11.24], [14.082, 11.83, 1.665], [3.227, 2.414, 6.897]]}}, "structure_relaxed_by_dft": {"cubic_cell_side_angstrom": 14.631, "positions_angstrom": {"Sb": [[10.0, 11.523, 14.123], [2.064, 10.225, 13.344], [7.361, 10.611, 13.38], [6.482, 14.076, 10.8], [12.546, 10.74, 11.478], [13.69, 6.88, 6.128], [10.993, 2.835, 1.266], [6.91, 7.143, 9.697], [0.503, 1.297, 10.262], [6.79, 2.623, 0.816], [9.805, 5.092, 8.121], [11.126, 6.946, 11.232], [3.641, 1.912, 13.383], [1.719, 4.336, 4.849], [6.076, 12.749, 2.124], [11.287, 1.63, 4.248], [8.117, 7.443, 1.019], [12.76, 0.108, 7.674], [4.324, 5.599, 2.189], [2.4, 12.707, 4.925], [2.845, 10.335, 3.223], [6.994, 13.2, 6.902], [9.328, 11.411, 9.506], [10.73, 12.019, 5.566], [9.625, 1.228, 12.66], [7.178, 9.064, 4.16], [13.135, 2.938, 13.914], [11.787, 9.393, 2.627]], "Se": [[3.324, 12.341, 14.457], [0.072, 11.723, 5.572], [4.425, 9.137, 13.061], [11.883, 12.213, 7.922], [14.21, 12.432, 14.043], [8.792, 3.42, 13.974], [10.871, 5.589, 2.114], [11.081, 0.34, 14.517], [2.636, 6.796, 0.633], [12.693, 0.57, 10.988], [3.24, 11.549, 7.178], [5.59, 8.39, 6.086], [8.829, 5.586, 10.666], [1.298, 0.959, 13.976], [11.494, 3.852, 12.084], [14.091, 6.677, 3.546], [13.293, 2.937, 2.994], [10.22, 2.486, 8.966], [6.466, 2.128, 10.359], [1.51, 7.63, 11.414], [7.518, 14.204, 13.167], [8.586, 13.97, 9.032], [8.978, 7.852, 7.661], [12.095, 4.756, 5.818], [1.193, 1.995, 5.934], [7.813, 2.9, 3.207], [5.629, 11.509, 4.327], [3.035, 3.444, 9.045], [6.06, 5.075, 0.321], [11.65, 9.549, 13.618], [11.378, 9.133, 9.794], [4.234, 3.8, 5.481], [7.029, 10.868, 10.833], [9.247, 9.862, 1.743], [0.379, 9.875, 2.07], [8.233, 0.619, 5.833], [8.494, 13.751, 2.448], [10.618, 12.556, 11.596], [8.427, 11.069, 6.623], [2.291, 3.993, 12.579], [4.004, 8.887, 9.303], [8.068, 6.321, 4.429], [5.845, 8.447, 1.902], [5.194, 0.327, 3.254], [13.959, 3.329, 9.11], [4.314, 0.562, 7.596], [5.078, 5.905, 11.343], [14.202, 5.22, 0.105], [2.196, 8.652, 5.081], [1.275, 5.786, 6.956], [7.963, 8.087, 13.151], [12.106, 5.93, 9.061], [0.567, 14.122, 8.363], [0.705, 13.708, 2.41], [11.364, 9.493, 5.18], [6.449, 5.316, 7.883], [1.758, 11.39, 11.009], [12.866, 14.396, 5.065], [3.482, 0.306, 11.216], [2.84, 3.363, 1.577], [0.302, 9.284, 8.307], [11.98, 12.02, 2.367]], "Si": [[7.413, 0.704, 3.687], [1.487, 10.257, 6.585], [1.786, 4.751, 0.07], [12.482, 5.06, 3.558], [1.431, 13.517, 0.21], [12.093, 2.635, 10.188], [7.287, 6.908, 6.429], [4.384, 1.693, 9.611], [1.877, 9.385, 9.941], [3.851, 7.765, 11.329], [14.124, 11.893, 1.677], [3.168, 2.439, 6.949]]}}, "run_times": ["melt and quench on a learned NEP in LAMMPS, and an anneal on PET-MAD-S 1.6, 6 runs (98 to 102 atoms): 1,362 to 1,410 s each on 4 vCPUs (AMD EPYC).", "r²SCAN+rVV10 relaxation in VASP, 6 runs (98 to 102 atoms): 622 to 2,090 s each on 16 vCPUs (AMD EPYC, Intel Xeon).", "r²SCAN response to a field in VASP, 4 runs (98 to 102 atoms): 1,742 to 5,127 s each on 16 vCPUs (AMD EPYC, Intel Xeon).", "r²SCAN+rVV10 force constants in VASP, 4 runs (98 to 102 atoms): 689 to 1,058 s each on 16 vCPUs (AMD EPYC).", "r²SCAN+rVV10 elastic constants in VASP, 6 runs (98 to 102 atoms): 634 to 1,740 s each on 16 vCPUs (AMD EPYC, Intel Xeon).", "HSE06 levels in VASP, 4 runs (98 to 102 atoms): 146 to 321 s each on 16 vCPUs (AMD EPYC).", "r²SCAN optical spectrum in VASP, 4 runs (98 to 102 atoms): 624 to 1,029 s each on 16 vCPUs (AMD EPYC)."]}